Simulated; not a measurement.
{"formula": "Sr3Cu2Al9", "space_group": "Immm", "property": "optical response and colour of a metal", "method": {"name": "r²SCAN", "program": "dft", "known_error": "In our tests on 21 metals, its reflectance near 633 nm missed the measured one by 4 percentage points in the median, but by 19 to 28 in copper, TiN and AuAl₂, and in an earlier test by 38 in VN."}, "notes": ["The spectrum is that of independent particles, without local fields or spin–orbit coupling. The free electrons' damping isn't calculated, but taken as 0.1 eV. The transitions between bands are smeared by 0.1 eV, and their lifetimes, which would smooth peaks and dips, are left out.", "A reflectance is a flat surface's at normal incidence, and the colour is that of its mirror reflection in daylight. They and ε are means over polarisations. The film is free-standing and has that mean ε, and the sunlight is AM1.5G. The sphere is far smaller than the wavelength, and a value for a range is a mean over photon energy.", "The lowest plasmon is taken as the first energy at which ε₁ rises through zero with an ε₂ under 2, or under 5 if that zero is sharp. The strongest peak of energy loss can lie far higher. Over 8 eV ε₁ often grazes zero, so the plasmon can be many eV wide, and another zero could have counted. Its energy hasn't been tested against measurement."], "values": {"unscreened_plasma_energy_of_free_electrons_eV": 4.04, "least_unscreened_plasma_energy_over_polarisations_eV": 3.52, "polarisation_of_plasmon_and_onset": "along a", "lowest_plasmon_eV": 13.09, "interband_onset_eV": null, "reflectance_percent": {"450 nm": 59, "550 nm": 58, "633 nm": 60, "650 nm": 60}, "permittivity_at_633_nm": {"ε1": -4.3, "ε2": 24}, "interband_ε2": {"0.5 eV": 47, "0.75 eV": 45, "1 eV": 42, "1.25 eV": 31, "1.5 eV": 22, "2 eV": 23, "3 eV": 15, "5 eV": 4.4}, "plasmonic_quality_−ε1/ε2_at_633_nm": 0.18, "colour_CIELAB": {"L*": 81, "a*": 1, "b*": 0, "C*": 1}, "sunlight_absorbed_by_an_opaque_piece_percent": 38, "daylight_through_a_10_nm_film_percent": 20, "width_of_hyperbolic_range_eV": 0.0, "absorption_of_a_small_sphere_in_water_um2_per_um3": {"400 to 700 nm": 14, "700 to 1350 nm": 5.0}, "mean_interband_ε2_from_800_to_2500_nm": 37}, "structure": {"cell": {"a": 4.43, "b": 10.332, "c": 12.713}, "sites": [["Sr", "2a", 0, 0, 0], ["Sr", "4i", 0, 0, 0.3095], ["Cu", "4h", 0, 0.2198, 0.5], ["Al", "2d", 0.5, 0, 0.5], ["Al", "8l", 0, 0.2815, 0.1204], ["Al", "8l", 0, 0.3572, 0.3358]], "relaxed_in": "r²SCAN", "starting_structure": "a guess, made by putting other elements into a known structure and scaling its cell"}, "ground_state": {"method": "r²SCAN", "program": "dft", "energy_above_hull_meV_per_atom": 95, "magnetic_order": "none"}, "notes_on_the_results": {"notes": ["The free electrons' plasma energy is 4.04 eV (4.4 along a, 4.1 along b and 3.5 along c). The plasmon is given for light polarised along a, where the crystal conducts best. That polarisation's ε₁ first rises through zero at 1.38 eV, but with an ε₂ of 20 that is too damped to count as a plasmon. The lowest zero that is sharp, or has little loss, is the plasmon at 13.09 eV.", "For light polarised along a, the ε₂ of the transitions between bands is already over 1 at 0.3 eV, the lowest energy that is looked at, so no onset is given. A clear window, in which it stays under 1 just above the plasmon, is looked for only where the plasmon lies under 5 eV.", "At 633 nm, by axis, ε is 0.39 + 26i along a, −5.4 + 18i along b and −7.9 + 29i along c. Depending on the polarisation, it reflects 58% along a, 58% along b and 65% along c, a contrast of 7 points.", "The absorption of a small sphere of it in water has no strong, clear peak between 0.5 and 5 eV, but rises to 111 μm² per μm³ by 5 eV. The sphere's plasmon needs ε₁ near −3.5 and a small ε₂.", "From 1.39 eV to 2.06 eV, ε₁ is negative for one polarisation and positive for another, and that is the widest of several such stretches. But to count as hyperbolic it has to be larger in size than ε₂ in both, and no such range is 0.05 eV wide. Within that stretch it comes nearest at 1.62 eV, where ε is 9.0 + 21i along a, −8.4 + 19i along b and 1.9 + 33i along c."]}, "run_times": {"this_property": ["r²SCAN single point with independent-particle optics (14 atoms, 288 k-points, 144-point k-mesh for the optics, 148 bands, k·p interpolation between the k-points): 43 s on 16 vCPUs (AMD EPYC)."]}}